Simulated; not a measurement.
{"material": "amorphous SiO₂/largely crystalline HfO₂ with an oxide layer of 50% Hg and 50% Yb", "family": "dipole layers between amorphous silica and largely crystalline hafnia", "design": {"dopant": "Yb", "codopant": "Hg", "share": 50}, "added_cations_1e14_per_cm2": {"Hg": 3.63, "Yb": 3.63}, "method": "Learned potentials made this structure. NEP89 quenched the two films, and PET-MAD relaxed them, and then, with every mass set to 25 u, melted the middle of the stack at 5000 K, held it at 3200 K for 4.5 ps, cooled it to 1400 K in 9 ps and then to 100 K, and relaxed it. r²SCAN in VASP at 420 eV (PAW, Γ point, dipole correction) then relaxed it for up to 12 steps, towards 0.12 eV/Å. Atoms tagged 0 stayed where the potentials put them, and those tagged 2 moved as one body. A threshold shift is the vacuum step of a blank, which is the same stack with a layer of HfO₂, less this stack's. The learned potential is poor for open 4f shells, so it melted Lu in place of Yb, and only the DFT relaxation tells the two apart. There Yb is trivalent, with its 4f electrons held in the core, so their levels are left out of the gap. Our DFT code has no PAW file of Eu, Gd or Yb with 4f in the core, so VASP calculated these cells. The undoped ones are our DFT code's.", "check_against_measurements": "This method missed its check: for six elements, differences between mean shifts were 0.32 V off, where 0.25 was allowed and predicting no change gives 0.44. That supports a large change's direction, and not its size. The other quantities are unchecked. No measured shift was compared for Hg. No measured shift was compared for Yb.", "limits": "There is no silicon channel, gate metal or fixed charge, and the layer was put at the interface by hand. The potentials have no explicit long-range electrostatics. PET-MAD's energies favour large dipoles more than r²SCAN's do, so it probably exaggerates differences between layers. The slab's free faces can set its gap. The melt's height is fixed by an assumed volume for each oxide, which the added thickness mostly repeats.", "note": "This is one small glass. Its step scatters from glass to glass by 0.6 to 1.2 V, depending on the layer, so only the mean of many is a prediction. A state's shares are of its weight inside VASP's PAW spheres, and another division would give other shares.", "zero_of_the_shifts": "The blank only adds HfO₂ to HfO₂, which should shift nothing, yet its vacuum step lies 0.26 ± 0.05 V from that of the stack with no layer, for an unknown cause. So the zero of these shifts is unsure by about that much, and those from the blank were mostly more negative than the measured ones.", "r2SCAN": {"vacuum_step_hafnia_less_silica_eV": -0.928, "slab_gap_eV": 2.111, "highest_filled_state_shares": {"Si": 0.0, "O": 0.88, "Hf": 0.06, "Yb": 0.06, "Hg": 0.0}, "lowest_empty_state_shares": {"Si": 0.0, "O": 0.41, "Hf": 0.04, "Yb": 0.04, "Hg": 0.51}, "threshold_shift_V": -0.938, "largest_force_left_eV_per_angstrom": 1.605, "dopants": {"Hg": {"effective_coordination_number": 2.26, "oxygen_bond_angstrom": 2.101, "share_of_its_oxygens_on_Si": 0.44, "share_of_its_oxygens_on_Hf": 0.44}, "Yb": {"effective_coordination_number": 4.79, "oxygen_bond_angstrom": 2.192, "share_of_its_oxygens_on_Si": 0.74, "share_of_its_oxygens_on_Hf": 0.37}}, "Si_O_Si_bridges": 39, "oxygens_on_one_Si": 18, "O_O_bonds": 0}, "structure_from_the_learned_potentials": {"cell_angstrom": [10.5, 10.5, 29.0], "elements": "Si O O O O Si O Si O O O O O O O O Si O O O O Si Si O Si Si Si Si O O O O O O O O O Si O O O Si Si O O O Si O Si Si Si Si O O Si O O O O O O O Si Si O O Si Si O Si O O O O O O O Hf O O O O O O Hf Hf Hf Hf Hf Hf Hf O O Hf Hf Hf Hf Hf Hf Hf Hf Hf Hf O O O O O Hf O O O Hf O O Hf O O O O O O O O O O O O O Hf O O Hf O O O O O Hf O O O O O Yb O O O Hg O O O Yb Hg O Yb Yb O Hg O O Hg", "tags": "000001100110010111111111100010001000000110111110011101001001010011111110221112121112121112222121111112212212211121221112221222122211222211122112111111111111111111", "positions_angstrom": [[9.438, 1.567, 7.296], [3.667, 6.087, 7.455], [10.252, 8.343, 5.675], [7.912, 2.169, 7.449], [0.241, 3.894, 8.577], [8.599, 4.21, 14.954], [8.624, 0.597, 19.141], [0.986, 3.529, 7.204], [6.335, 0.138, 7.21], [5.791, 7.104, 12.072], [6.241, 3.681, 11.03], [3.45, 8.221, 8.979], [4.907, 9.695, 5.318], [0.013, 0.87, 11.292], [9.073, 8.654, 8.175], [0.571, 3.079, 12.668], [10.169, 4.476, 12.52], [4.36, 1.671, 11.045], [1.43, 5.814, 9.922], [4.637, 5.748, 14.122], [6.909, 1.111, 11.37], [6.231, 7.627, 10.644], [7.183, 6.761, 15.752], [9.994, 4.899, 15.546], [10.495, 5.148, 9.594], [6.342, 1.71, 7.566], [2.511, 9.424, 8.388], [1.383, 8.343, 5.879], [8.421, 2.794, 15.622], [2.467, 2.821, 7.326], [5.47, 8.047, 7.259], [5.261, 2.635, 6.749], [0.108, 0.769, 14.027], [9.355, 0.16, 6.515], [1.267, 4.969, 6.53], [10.402, 2.577, 6.44], [9.43, 6.233, 8.915], [3.481, 10.419, 5.73], [10.253, 1.352, 8.69], [1.818, 10.277, 9.606], [5.453, 6.746, 9.488], [2.72, 5.62, 6.209], [3.39, 10.07, 16.479], [9.8, 4.59, 10.947], [5.972, 1.933, 9.084], [5.823, 9.258, 10.603], [0.668, 0.807, 15.582], [7.583, 8.795, 5.93], [6.082, 9.27, 6.395], [5.851, 2.167, 10.666], [6.512, 10.135, 11.86], [9.164, 7.794, 9.489], [2.229, 6.995, 5.445], [10.124, 9.045, 10.183], [9.071, 9.065, 6.586], [2.196, 9.582, 5.16], [1.258, 2.293, 15.768], [1.453, 8.596, 7.485], [3.56, 4.339, 5.542], [7.817, 7.594, 10.323], [3.37, 10.364, 7.371], [6.996, 7.868, 14.525], [4.518, 7.212, 8.268], [3.714, 2.834, 6.229], [7.761, 9.305, 12.413], [8.789, 4.19, 13.34], [8.097, 9.114, 14.018], [0.688, 1.43, 12.685], [1.897, 10.263, 15.874], [0.151, 0.123, 9.876], [3.378, 9.018, 17.77], [3.457, 1.497, 5.299], [0.207, 9.702, 21.813], [3.711, 1.928, 22.022], [3.653, 6.304, 18.537], [10.266, 3.115, 17.992], [2.041, 3.656, 20.149], [7.21, 0.456, 23.402], [5.387, 3.17, 20.146], [7.206, 9.702, 21.815], [4.4, 9.508, 15.343], [4.112, 0.944, 16.989], [2.733, 4.595, 15.784], [5.458, 6.863, 23.833], [7.34, 4.542, 19.708], [3.709, 0.454, 23.401], [5.438, 2.046, 18.257], [7.129, 9.839, 19.684], [8.624, 1.817, 17.375], [1.958, 8.293, 22.298], [8.959, 3.046, 22.318], [8.957, 4.42, 23.787], [1.96, 1.606, 23.837], [5.551, 7.101, 18.579], [5.459, 8.293, 22.298], [8.83, 7.388, 18.499], [1.028, 4.062, 16.555], [3.865, 4.571, 19.672], [1.891, 7.362, 18.0], [4.658, 4.59, 15.83], [3.495, 9.821, 19.746], [7.208, 5.712, 23.412], [3.708, 5.713, 23.412], [5.376, 8.474, 20.13], [8.958, 6.862, 23.833], [5.457, 9.667, 23.765], [8.938, 3.259, 20.281], [1.956, 4.42, 23.786], [5.46, 3.045, 22.318], [5.267, 2.897, 15.149], [5.353, 0.48, 19.55], [5.659, 6.689, 16.419], [0.208, 5.712, 23.411], [1.114, 5.394, 18.195], [3.706, 4.453, 21.833], [0.209, 0.456, 23.401], [6.761, 0.973, 17.142], [8.649, 8.488, 20.193], [7.057, 8.568, 18.152], [0.207, 4.454, 21.831], [5.458, 4.421, 23.786], [7.209, 4.454, 21.832], [2.226, 8.309, 20.086], [0.209, 1.931, 22.022], [8.961, 9.665, 23.766], [1.957, 6.862, 23.831], [3.073, 8.362, 12.525], [3.709, 7.176, 22.016], [0.207, 7.176, 22.014], [8.959, 8.292, 22.298], [8.637, 7.132, 16.373], [7.193, 3.178, 18.242], [1.96, 3.045, 22.318], [8.959, 1.605, 23.84], [7.208, 7.176, 22.015], [7.21, 1.93, 22.023], [0.099, 8.134, 18.159], [5.566, 5.696, 20.057], [0.124, 4.264, 19.661], [5.461, 1.605, 23.84], [1.96, 9.667, 23.766], [4.386, 3.784, 17.838], [7.215, 5.993, 18.292], [3.704, 9.701, 21.813], [5.771, 0.804, 15.212], [9.216, 5.725, 19.649], [9.577, 8.584, 14.146], [7.576, 10.437, 14.718], [5.369, 4.728, 12.505], [5.274, 10.164, 12.938], [9.97, 0.536, 16.614], [0.433, 5.772, 13.095], [4.736, 7.887, 13.864], [2.113, 6.961, 11.434], [2.156, 0.693, 19.607], [3.502, 10.313, 11.643], [0.08, 6.993, 14.926], [7.317, 5.2, 15.225], [0.164, 0.387, 19.508], [1.779, 7.274, 16.059], [2.259, 1.111, 12.615], [2.991, 3.463, 12.087]]}, "structure_after_r2SCAN": {"cell_angstrom": [10.5, 10.5, 29.0], "elements": "Si O O O O Si O Si O O O O O O O O Si O O O O Si Si O Si Si Si Si O O O O O O O O O Si O O O Si Si O O O Si O Si Si Si Si O O Si O O O O O O O Si Si O O Si Si O Si O O O O O O O Hf O O O O O O Hf Hf Hf Hf Hf Hf Hf O O Hf Hf Hf Hf Hf Hf Hf Hf Hf Hf O O O O O Hf O O O Hf O O Hf O O O O O O O O O O O O O Hf O O Hf O O O O O Hf O O O O O Yb O O O Hg O O O Yb Hg O Yb Yb O Hg O O Hg", "tags": "000001100110010111111111100010001000000110111110011101001001010011111110221112121112121112222121111112212212211121221112221222122211222211122112111111111111111111", "positions_angstrom": [[9.438, 1.567, 7.296], [3.667, 6.087, 7.455], [10.252, 8.343, 5.675], [7.912, 2.169, 7.449], [0.241, 3.894, 8.577], [8.546, 4.184, 14.914], [8.438, 0.485, 19.118], [0.986, 3.529, 7.204], [6.335, 0.138, 7.21], [5.778, 7.139, 12.077], [6.179, 3.768, 11.054], [3.45, 8.221, 8.979], [4.907, 9.695, 5.318], [0.018, 0.892, 11.279], [9.073, 8.654, 8.175], [0.732, 3.063, 12.772], [10.27, 4.439, 12.57], [4.398, 1.652, 11.186], [1.425, 5.927, 9.83], [4.421, 5.73, 14.129], [6.946, 1.166, 11.376], [6.221, 7.665, 10.645], [7.08, 6.714, 15.684], [9.898, 4.884, 15.584], [10.527, 5.16, 9.592], [6.342, 1.71, 7.566], [2.511, 9.424, 8.388], [1.383, 8.343, 5.879], [8.187, 2.868, 15.696], [2.467, 2.821, 7.326], [5.47, 8.047, 7.259], [5.261, 2.635, 6.749], [0.062, 0.719, 13.992], [9.355, 0.16, 6.515], [1.267, 4.969, 6.53], [10.402, 2.577, 6.44], [9.43, 6.233, 8.915], [3.481, 10.419, 5.73], [10.253, 1.352, 8.69], [1.82, 10.281, 9.601], [5.475, 6.774, 9.479], [2.72, 5.62, 6.209], [3.281, 10.071, 16.531], [9.942, 4.541, 10.979], [5.983, 1.959, 9.11], [5.817, 9.311, 10.573], [0.532, 0.824, 15.604], [7.583, 8.795, 5.93], [6.082, 9.27, 6.395], [5.852, 2.224, 10.707], [6.515, 10.188, 11.851], [9.171, 7.794, 9.488], [2.229, 6.995, 5.445], [10.131, 9.055, 10.182], [9.071, 9.065, 6.586], [2.196, 9.582, 5.16], [1.069, 2.347, 15.719], [1.453, 8.596, 7.485], [3.56, 4.339, 5.542], [7.814, 7.625, 10.31], [3.37, 10.364, 7.371], [6.872, 7.902, 14.525], [4.518, 7.212, 8.268], [3.714, 2.834, 6.229], [7.748, 9.324, 12.385], [8.871, 4.057, 13.316], [7.992, 9.134, 14.027], [0.662, 1.405, 12.69], [1.78, 10.316, 15.923], [0.153, 0.128, 9.865], [3.28, 9.012, 17.79], [3.457, 1.497, 5.299], [0.094, 9.584, 21.927], [3.599, 1.811, 22.136], [3.603, 6.152, 18.502], [10.094, 3.119, 18.032], [1.95, 3.623, 20.219], [7.097, 0.338, 23.516], [5.22, 3.049, 20.226], [7.093, 9.584, 21.929], [4.261, 9.546, 15.318], [4.034, 0.979, 16.949], [2.598, 4.525, 15.896], [5.345, 6.745, 23.947], [7.256, 4.461, 19.861], [3.597, 0.337, 23.515], [5.35, 1.968, 18.371], [7.016, 9.681, 19.827], [8.495, 1.799, 17.476], [1.846, 8.176, 22.412], [8.846, 2.929, 22.432], [8.844, 4.303, 23.901], [1.847, 1.488, 23.951], [5.456, 6.979, 18.698], [5.346, 8.175, 22.412], [8.694, 7.27, 18.575], [0.838, 4.051, 16.685], [3.783, 4.473, 19.806], [1.788, 7.299, 18.133], [4.475, 4.667, 15.948], [3.387, 9.705, 19.867], [7.095, 5.595, 23.526], [3.595, 5.595, 23.526], [5.306, 8.344, 20.242], [8.845, 6.744, 23.947], [5.344, 9.549, 23.879], [8.839, 3.174, 20.387], [1.844, 4.303, 23.9], [5.347, 2.927, 22.432], [4.928, 2.991, 14.96], [5.254, 0.322, 19.544], [5.585, 6.539, 16.382], [0.095, 5.594, 23.525], [1.002, 5.325, 18.302], [3.594, 4.335, 21.946], [0.096, 0.338, 23.515], [6.626, 1.065, 17.092], [8.534, 8.366, 20.277], [6.932, 8.451, 18.248], [0.095, 4.336, 21.945], [5.345, 4.303, 23.9], [7.096, 4.337, 21.946], [2.196, 8.14, 20.114], [0.096, 1.813, 22.136], [8.848, 9.548, 23.88], [1.844, 6.744, 23.945], [2.994, 8.365, 12.546], [3.596, 7.059, 22.13], [0.095, 7.058, 22.128], [8.846, 8.174, 22.412], [8.485, 7.046, 16.408], [7.094, 3.08, 18.42], [1.848, 2.927, 22.432], [8.847, 1.487, 23.954], [7.095, 7.058, 22.129], [7.098, 1.813, 22.137], [-0.056, 7.988, 18.156], [5.46, 5.589, 20.193], [0.016, 4.187, 19.808], [5.349, 1.488, 23.954], [1.847, 9.55, 23.88], [4.392, 3.722, 17.839], [7.089, 5.865, 18.387], [3.591, 9.583, 21.927], [5.664, 0.814, 15.259], [9.083, 5.614, 19.739], [9.47, 8.598, 14.194], [7.421, 10.477, 14.637], [5.397, 4.789, 12.601], [5.237, 10.141, 12.878], [9.774, 0.582, 16.552], [0.451, 5.775, 13.142], [4.645, 7.914, 13.914], [2.014, 6.924, 11.506], [2.05, 0.534, 19.699], [3.567, 10.195, 11.538], [-0.055, 7.017, 15.061], [7.304, 5.267, 14.919], [0.006, 0.219, 19.632], [1.678, 7.206, 16.17], [2.247, 0.987, 12.621], [3.376, 2.516, 13.46]]}, "run_times": ["melt and quench of 2 cells with the learned potential PET-MAD, 64 runs (162 atoms): 2,066 to 5,110 s each on 4 vCPUs (AMD EPYC, Intel Xeon).", "r²SCAN relaxation in VASP, 114 runs (162 atoms): 1,235 to 19,064 s each on 16 vCPUs (AMD EPYC, Intel Xeon).", "HSE06 single point in VASP, 3 runs (162 atoms): 1,603 to 1,974 s each on 16 vCPUs (AMD EPYC)."]}